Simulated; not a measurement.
{"material": "amorphous Si₆₈B₂₀Al₁₂ oxide", "family": "silicate glasses and oxynitrides", "design": {"base": "Si", "second": "B", "second_percent": 20, "third": "Al", "third_percent": 12, "fourth": null, "fourth_percent": 0, "nitrogen": 0}, "nominal_atomic_percent": {"Al": 4.23, "B": 7.04, "O": 64.79, "Si": 23.94}, "method": "One cell of this glass, which learned potentials quenched from the melt and DFT then relaxed. One cell's values scatter about the glass's. Springs kept the hot anions from pairing. So fast a quench leaves more disorder than a real glass has, and the composition may really crystallise or unmix. VASP then calculated the cells in r²SCAN+rVV10 at one k-point, without spin. A cell counts as relaxed if no force is over 0.15 eV/Å. A learned potential proposes how the ions follow a strain or a field, and directions in which it slides are pinned. That can leave one cell's modulus a fifth too high. The moduli are Voigt's averages, an upper bound. Neighbours are counted within 1.32 times the cation's usual distance to its three nearest anions, and their means are over the cations. The mean bond length averages each kind of bond's median. The formation energy is from the elements' crystals and molecules, whose runs had their own cutoff and k-meshes, with no correction. The electrons' responses are plain r²SCAN's. The spectrum is of independent electrons on a finer mesh, with the empty bands raised by HSE06's shift. Tauc's line is fitted where α is 30,000 to 200,000 per cm, and no gap is given where it ends well below the cells' lowest transitions. The index is at 633 nm, from ε∞ in a finite field, with that spectrum's dispersion.", "check_against_measurements": {"summary": "Against measurements on dense films and bulk glasses of oxides and oxynitrides, this method's mean error, and its root-mean-square error in a change, were: density 1% low and 5% (45 cases); Young's modulus 18% low and 21% (29 cases); index 1% high and 3% (34 cases); dielectric constant κ 3% low and 37% (76 cases); Tauc gap 13% low and 23% (31 cases, and 1 with no value). Over amorphous materials of all sorts, they were 1% high and 2% for 50 bond lengths, and 1% high and 13% for 53 coordination numbers. No formation energy or thermal conductivity was compared.", "properties": {"density": {"bar": "met", "least_change_taken_as_resolved": "12%"}, "Young's modulus": {"bar": "missed, with an error in a change of 21% (23% among films), against a bar of 11% and 64% for predicting no change", "least_change_taken_as_resolved": "26%"}, "refractive index": {"bar": "missed, with an error in a change of 4.1% among films, against a bar of 3.5% and 19% for predicting no change", "least_change_taken_as_resolved": "7%"}, "dielectric constant κ": {"bar": "missed, with an error in a change of 37% (45% among films), against a bar of 15% and 90% for predicting no change", "least_change_taken_as_resolved": "57%"}, "Tauc gap": {"bar": "missed, with an error in a change of 23%, against a bar of 9% and 39% for predicting no change", "least_change_taken_as_resolved": "26%"}, "mean bond length": {"bar": "missed, with an error in a change of 2.7% among films, against a bar of 2% and 22% for predicting no change", "least_change_taken_as_resolved": "4%"}, "mean coordination number": {"bar": "missed, with an error in a change of 13% (15% among films), against a bar of 10% and 69% for predicting no change", "least_change_taken_as_resolved": "17%"}}}, "caution": "Some of these results are doubtful; see the notes after them.", "atoms_in_the_cell": {"Al": 5, "B": 7, "O": 66, "Si": 24}, "density_g_per_cm3": 2.113, "youngs_modulus_gpa": 55.382, "mean_coordination": 3.806, "mean_bond_length_angstrom": 1.599, "formation_energy_ev_per_atom": -2.895, "static_dielectric_constant": 3.812, "refractive_index": 1.457, "tauc_gap_ev": 7.621, "bulk_modulus_gpa": 37.148, "shear_modulus_gpa": 22.126, "electronic_dielectric_constant": 2.101, "hse06_gap_between_levels_at_gamma_ev": 6.414, "failures": [], "structure_from_the_learned_potential": {"cubic_cell_side_angstrom": 11.514, "positions_angstrom": {"Al": [[2.12, 8.749, 5.574], [10.967, 5.62, 10.824], [6.17, 8.477, 4.711], [0.501, 3.348, 4.317], [4.892, 6.116, 10.047]], "B": [[9.434, 7.311, 0.953], [0.013, 0.743, 5.426], [3.31, 10.78, 0.1], [2.196, 5.408, 11.099], [10.459, 5.863, 4.751], [0.476, 6.885, 1.625], [2.95, 4.971, 7.4]], "O": [[10.765, 6.861, 0.84], [3.979, 5.189, 6.5], [7.767, 4.073, 11.331], [5.093, 2.516, 7.789], [9.61, 6.647, 4.062], [8.691, 4.426, 2.294], [3.811, 2.087, 10.057], [6.376, 0.273, 7.57], [2.746, 10.058, 1.114], [5.716, 7.203, 5.775], [8.115, 8.632, 9.494], [5.057, 9.016, 3.495], [1.979, 4.242, 0.338], [4.799, 6.853, 8.319], [6.034, 2.076, 11.289], [1.142, 8.03, 1.808], [0.2, 10.449, 1.831], [2.974, 8.553, 9.426], [9.085, 4.8, 7.155], [7.077, 1.064, 2.959], [9.222, 2.291, 3.751], [0.244, 2.057, 5.382], [9.417, 11.419, 2.597], [10.052, 9.808, 7.964], [7.83, 6.059, 9.116], [0.839, 3.168, 2.618], [2.063, 7.152, 4.904], [0.564, 9.146, 6.227], [3.307, 8.459, 6.818], [5.455, 4.301, 1.087], [7.847, 4.252, 4.892], [4.473, 11.485, 0.264], [8.873, 2.095, 1.177], [3.183, 4.176, 8.513], [5.942, 1.608, 5.386], [0.86, 5.733, 2.181], [3.446, 5.86, 10.851], [10.33, 9.23, 3.752], [1.028, 10.247, 8.536], [10.423, 4.469, 4.361], [5.424, 4.251, 9.92], [6.461, 5.04, 7.021], [3.805, 2.271, 1.182], [3.207, 4.451, 2.565], [1.786, 5.601, 7.222], [5.19, 2.849, 3.294], [6.121, 7.113, 10.723], [1.11, 6.085, 10.716], [7.809, 8.534, 4.297], [4.682, 0.204, 3.643], [5.552, 10.062, 5.634], [8.92, 7.985, 1.975], [7.583, 9.509, 7.095], [8.715, 6.942, 11.388], [1.601, 4.517, 4.884], [2.717, 10.913, 10.395], [10.318, 4.225, 0.139], [10.421, 5.867, 9.221], [11.293, 6.237, 5.702], [11.494, 0.02, 4.242], [9.186, 7.415, 7.391], [0.857, 9.229, 11.003], [11.333, 0.138, 6.638], [7.579, 2.667, 7.053], [2.876, 10.074, 4.694], [5.21, 9.52, 8.27]], "Si": [[1.215, 9.466, 1.064], [4.495, 1.537, 11.44], [5.272, 6.097, 6.789], [10.763, 10.665, 3.131], [4.009, 8.426, 8.194], [11.495, 10.174, 7.28], [8.768, 8.858, 7.998], [5.734, 1.417, 3.8], [7.633, 7.242, 10.21], [9.212, 6.013, 8.224], [9.156, 8.143, 3.588], [4.349, 3.195, 9.025], [1.831, 9.691, 9.782], [9.0, 3.694, 0.836], [8.64, 1.299, 2.583], [6.157, 10.241, 7.171], [4.382, 10.25, 4.261], [6.234, 3.681, 11.33], [7.742, 4.191, 6.522], [1.689, 4.335, 1.933], [6.251, 1.753, 6.948], [1.398, 5.908, 5.629], [4.389, 3.509, 2.062], [8.969, 3.886, 3.791]]}}, "structure_relaxed_by_dft": {"cubic_cell_side_angstrom": 11.511, "positions_angstrom": {"Al": [[2.116, 8.739, 5.562], [10.965, 5.634, 10.83], [6.151, 8.478, 4.701], [0.489, 3.351, 4.313], [4.895, 6.114, 10.042]], "B": [[9.431, 7.32, 0.952], [0.018, 0.748, 5.441], [3.308, 10.776, 0.107], [2.202, 5.412, 11.1], [10.458, 5.867, 4.74], [0.474, 6.872, 1.634], [2.956, 4.986, 7.399]], "O": [[10.759, 6.861, 0.851], [3.986, 5.191, 6.494], [7.77, 4.087, 11.32], [5.092, 2.525, 7.78], [9.6, 6.651, 4.063], [8.679, 4.43, 2.289], [3.817, 2.095, 10.056], [6.357, 0.27, 7.566], [2.744, 10.063, 1.133], [5.709, 7.219, 5.781], [8.118, 8.625, 9.474], [5.045, 9.019, 3.481], [1.984, 4.238, 0.337], [4.798, 6.842, 8.313], [6.042, 2.08, 11.288], [1.153, 8.011, 1.826], [0.205, 10.43, 1.857], [2.978, 8.52, 9.438], [9.101, 4.796, 7.154], [7.071, 1.069, 2.947], [9.221, 2.294, 3.737], [0.218, 2.069, 5.384], [9.415, 11.417, 2.595], [10.037, 9.809, 7.929], [7.841, 6.049, 9.114], [0.841, 3.152, 2.62], [2.066, 7.148, 4.881], [0.56, 9.132, 6.214], [3.281, 8.451, 6.822], [5.46, 4.306, 1.085], [7.854, 4.25, 4.895], [4.472, 11.484, 0.255], [8.869, 2.102, 1.168], [3.188, 4.191, 8.512], [5.961, 1.613, 5.383], [0.845, 5.713, 2.186], [3.454, 5.852, 10.845], [10.313, 9.231, 3.767], [1.012, 10.184, 8.55], [10.423, 4.473, 4.344], [5.431, 4.257, 9.91], [6.476, 5.046, 7.013], [3.816, 2.273, 1.187], [3.203, 4.452, 2.565], [1.792, 5.623, 7.213], [5.194, 2.862, 3.302], [6.125, 7.105, 10.712], [1.11, 6.105, 10.748], [7.79, 8.536, 4.291], [4.676, 0.214, 3.644], [5.531, 10.059, 5.628], [8.92, 7.996, 1.976], [7.564, 9.498, 7.077], [8.716, 6.953, 11.382], [1.597, 4.508, 4.89], [2.715, 10.884, 10.392], [10.324, 4.238, 0.145], [10.434, 5.885, 9.223], [11.295, 6.237, 5.692], [11.474, 0.018, 4.261], [9.173, 7.407, 7.373], [0.862, 9.207, 11.028], [11.383, 0.136, 6.659], [7.584, 2.665, 7.07], [2.861, 10.067, 4.684], [5.197, 9.505, 8.261]], "Si": [[1.223, 9.451, 1.09], [4.501, 1.54, 11.438], [5.281, 6.095, 6.783], [10.753, 10.664, 3.144], [3.999, 8.406, 8.19], [11.497, 10.155, 7.279], [8.757, 8.855, 7.974], [5.732, 1.425, 3.799], [7.636, 7.24, 10.202], [9.223, 6.012, 8.22], [9.141, 8.144, 3.59], [4.349, 3.202, 9.019], [1.829, 9.653, 9.795], [8.999, 3.701, 0.828], [8.634, 1.3, 2.571], [6.14, 10.236, 7.163], [4.368, 10.254, 4.248], [6.238, 3.687, 11.322], [7.754, 4.186, 6.527], [1.687, 4.324, 1.932], [6.251, 1.755, 6.947], [1.402, 5.911, 5.619], [4.395, 3.518, 2.065], [8.966, 3.887, 3.784]]}}, "notes_on_the_results": {"known_limit": "Over the 6 cells of amorphous Si₆₈B₂₀Al₁₂ oxide, 3 of the 42 B atoms have only two neighbours. The learned potential's fast quench often leaves such atoms, so boron's coordination here, and the properties that depend on it, needn't be a real glass's."}, "run_times": ["melt and quench on the learned potential PET-MAD-S 1.6 (with VASP's single points, to correct its pressure), 6 runs (97 to 102 atoms): 2,914 to 9,785 s each on 4 vCPUs (AMD EPYC, Intel Xeon).", "r²SCAN+rVV10 relaxation in VASP, 6 runs (97 to 102 atoms): 234 to 694 s each on 16 vCPUs (AMD EPYC, Intel Xeon).", "r²SCAN response to a field in VASP, 4 runs (97 to 102 atoms): 774 to 1,760 s each on 16 vCPUs (AMD EPYC, Intel Xeon).", "r²SCAN+rVV10 force constants in VASP, 4 runs (97 to 102 atoms): 660 to 784 s each on 16 vCPUs (AMD EPYC, Intel Xeon).", "r²SCAN+rVV10 elastic constants in VASP, 6 runs (97 to 102 atoms): 693 to 1,325 s each on 16 vCPUs (AMD EPYC, Intel Xeon).", "HSE06 levels in VASP, 4 runs (97 to 102 atoms): 106 to 163 s each on 16 vCPUs (AMD EPYC, Intel Xeon).", "r²SCAN optical spectrum in VASP, 4 runs (97 to 102 atoms): 381 to 656 s each on 16 vCPUs (AMD EPYC, Intel Xeon).", "r²SCAN response to a field in VASP (again, by damped steps, as the Born charges had missed their sum rule), 3 runs (97 to 102 atoms): 944 to 2,067 s each on 16 vCPUs (AMD EPYC, Intel Xeon)."]}